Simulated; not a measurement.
{"formula": "TaVO5", "space_group": "P4/n", "property": "electric field gradients and quadrupole couplings", "method": {"name": "r²SCAN", "program": "dft", "known_error": "In our tests on 74 crystals, 83 quadrupole couplings of various elements lay typically 10% from the measured ones, and within 25% four times in five, though small ones can be far off."}, "notes": ["The gradients are for atoms at rest. Vzz is the tensor's principal value of largest size. A coupling is the size of eQVzz/h, for the isotope's tabulated quadrupole moment Q (Stone, IAEA, INDC(NDS)-0833, 2021). A site's number counts its element's sites in the structure's order.", "Spin–orbit coupling is left out, which can move the gradients at and beside Ta. In our tests it moved some heavy elements' by next to nothing, and Bi's in Bi₂Se₃ by over half.", "The remaining notes are on the crystal's structure and ground state.", "In our tests on thirteen oxides of pentavalent V, the gap in r²SCAN was from 13% narrower than the measured one to 30% wider, and more often wider."], "values": {"sites": {"Ta": {"Vzz_1e21_V_per_m2": -13.5, "asymmetry": 0.0, "isotope": "181Ta", "quadrupole_coupling_size_MHz": 1038, "highest_NQR_line_MHz": 223}, "V": {"Vzz_1e21_V_per_m2": 2.78, "asymmetry": 0.0, "Vzz_axis": "along c", "isotope": "51V", "quadrupole_coupling_size_MHz": 3.5, "highest_NQR_line_MHz": 0.75}, "O1": {"Vzz_1e21_V_per_m2": -0.029, "asymmetry": 0.0, "isotope": "17O", "quadrupole_coupling_size_MHz": 0.018, "highest_NQR_line_MHz": 0.005}, "O2": {"Vzz_1e21_V_per_m2": 3.59, "asymmetry": 0.09, "isotope": "17O", "quadrupole_coupling_size_MHz": 2.22, "highest_NQR_line_MHz": 0.665}}}, "structure": {"origin_choice": 2, "cell": {"a": 6.749, "c": 3.989}, "sites": [["Ta", "2c", 0.25, 0.25, 0.2886], ["V", "2a", 0.25, 0.75, 0], ["O", "2c", 0.25, 0.25, 0.7442], ["O", "8g", 0.0417, 0.719, 0.7636]], "relaxed_in": "r²SCAN", "starting_structure": "a calculated one from the Open Quantum Materials Database"}, "ground_state": {"method": "r²SCAN", "program": "dft", "energy_above_hull_meV_per_atom": 26, "magnetic_order": "none"}, "notes_on_the_results": {"notes": ["By Löwdin's projections, V's d orbitals hold 3.19 electrons, and dxy + dx²−y² − (dxz + dyz)/2 − dz² is +0.05, with z along the axis of Vzz. These counts move charge from anions to cations, so they compare only between sites with like neighbours, and to about 0.03 electron. A positive imbalance makes Vzz more positive, but uneven p orbitals, which aren't counted, often outweigh it.", "The remaining notes are on the crystal's structure and ground state.", "The crystal lies 26 meV per atom above another structure of this formula, a measured one (COD 1001386) in space group Pnma."]}, "run_times": {"this_property": ["r²SCAN single point with electric field gradients (14 atoms, 192 k-points): 9 s on 4 vCPUs (AMD EPYC).", "r²SCAN single point (14 atoms, 192 k-points): 14 s on 4 vCPUs (AMD EPYC).", "Together these used 92 vCPU-seconds."]}}